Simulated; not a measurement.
{"formula": "ZnCrF5", "space_group": "P2_1/c", "property": "effective masses", "method": {"name": "r²SCAN+U without spin–orbit coupling or phonons, as the bare bands' conductivity masses, averaged over each edge's carriers at 300 K", "program": "The DFT code and BoltzTraP2 26.3.1"}, "notes": ["A carrier's mass is the harmonic mean over directions.", "The distance to the next band is the least at one k-point, among the states within 0.1 eV of the edge.", "A density-of-states mass is that of one band with both spins which would hold as many carriers.", "The moments are held in their order, which a real crystal may have lost at 300 K. Another order, even of nearly the same energy, can halve or double a heavy mass.", "Values are capped at 50 mₑ. A heavier mass is only rough, and the interpolation's noise can make it far too light.", "These masses can depend strongly on the U, and with the same U two codes differed by a quarter in one of our tests. Real carriers in such a crystal may hop as small polarons, which are left out.", "The remaining notes are on the crystal's structure and ground state.", "In our tests on five chlorides and bromides, the gap in r²SCAN with a U was up to 1.5 eV too narrow. We have tested no fluoride, whose gap may be several eV too narrow.", "r²SCAN+U can choose the wrong magnetic order, or give one to a crystal that really has none."], "caution": "Some of these results are doubtful; see the notes after them.", "structure": {"cell": {"a": 5.048, "b": 9.684, "c": 7.326, "beta": 109.04}, "sites": [["Zn", "4e", -0.0113, -0.004, 0.2671], ["Cr", "4e", 0.4083, 0.2427, 0.1216], ["F", "4e", 0.0987, 0.1197, 0.0876], ["F", "4e", 0.1596, 0.1069, 0.5156], ["F", "4e", 0.2707, 0.6439, 0.837], ["F", "4e", 0.3631, 0.5895, 0.278], ["F", "4e", 0.3804, 0.1911, 0.863]], "relaxed_in": "r²SCAN+U (U = 1 eV on Cr)", "starting_structure": "a calculated one from the Alexandria database"}, "values": {"electron_mass_mₑ": 2.4, "electron_masses_by_direction_mₑ": {"along c": 0.82, "along b": 34, "normal to the bc plane": "over 50"}, "electron_density_of_states_mass_mₑ": 4.9, "effective_density_of_conduction_states_at_300_K_per_cm3": 2.8e+20, "conduction_bottom_at": "Γ", "distance_to_the_next_conduction_band_of_its_spin_eV": 0.0, "distance_to_the_conduction_bottom_of_the_other_spin_eV": 1.11, "hole_mass_mₑ": 16, "hole_masses_by_direction_mₑ": {"at 4° from the normal to the ab plane": 14, "along b": 15, "at 4° from a": 23}, "hole_density_of_states_mass_mₑ": 11, "effective_density_of_valence_states_at_300_K_per_cm3": 9.5e+20, "valence_top_at": "Γ", "distance_to_the_next_valence_band_of_its_spin_eV": 0.0, "distance_to_the_valence_top_of_the_other_spin_eV": 1.56}, "ground_state": {"method": "r²SCAN+U", "program": "dft", "energy_above_hull_meV_per_atom": 50, "magnetic_order": "ferromagnetic", "kind_of_order_is_decided_in_this_method": false}, "notes_on_the_results": {"notes": ["Electrons, whose edge lies at Γ: 0.82 mₑ along c, 34.3 along b and 110 normal to the bc plane, with a harmonic mean of 2.38. Their density-of-states mass, that of one band with both spins which would hold as many carriers as all their valleys do, is 4.95 mₑ. At the edge's own wavevector, the next band of its spin lies 0.05 eV higher. Among the states within 0.1 eV of the edge, that vertical distance falls to zero. The other spin's edge lies about 1.11 eV higher.", "A check of the slopes at some points suggests that the interpolation makes the holes about 13% too heavy.", "The remaining notes are on the crystal's structure and ground state.", "The magnetic order is undecided, since the lowest states are too close to rank with confidence.", "The gap depends on the order: in r²SCAN+U and on the same k-points, another state, with opposed spins and no net moment, has a gap that is 0.07 eV wider."], "on_the_method": {"known_error": "We have no test on magnets or on bands as narrow as its holes', whose masses depend strongly on the functional and the U, and whose real carriers often hop as small polarons."}}, "run_times": {"this_property": ["r²SCAN+U single point with band energies, 6 runs (28 atoms, 120 k-points, spin-polarised): from 23 s (bands at 1 k-point) to 1.8 min (bands at 320 k-points) on 16 vCPUs (AMD EPYC), summing to 7.0 min.", "BoltzTraP2, band interpolation and Boltzmann transport (28 atoms, 15 bands, 568 irreducible k-points): 7 s on 4 vCPUs (Intel Xeon).", "Together these used 1.9 vCPU-hours."]}}